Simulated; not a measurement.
{"formula": "HfZrSnC", "space_group": "P-6m2", "property": "band gap", "method": {"name": "HSE06, without phonons or spin–orbit coupling", "program": "dft", "known_error": "In our tests HSE06 closed several narrow gaps, of up to 0.3 eV, and an optical one of 0.75 eV. A zero can also be false where the real crystal has a lower symmetry."}, "values": {"band_gap_eV": 0.0, "band_gap_with_spin_orbit_eV": null}, "structure": {"cell": {"a": 3.352, "c": 14.553}, "sites": [["Hf", "2g", 0, 0, 0.3364], ["Zr", "2h", "1/3", "2/3", 0.1662], ["Sn", "1a", 0, 0, 0], ["Sn", "1d", "1/3", "2/3", 0.5], ["C", "2i", "2/3", "1/3", 0.2548]], "relaxed_in": "r²SCAN", "starting_structure": "a calculated one from the Open Quantum Materials Database"}, "ground_state": {"method": "r²SCAN", "program": "dft", "energy_above_hull_meV_per_atom": 8, "band_gap_eV": 0.0, "band_gap_with_spin_orbit_eV": 0.0, "magnetic_order": "none"}, "notes_on_the_results": {"notes": ["HSE06 with spin–orbit coupling wasn't run, since so plain a metal would have no gap with it either."]}, "run_times": {"this_property": ["HSE06 single point with band energies (8 atoms, 128 k-points, bands at 6 k-points): 38 s on 16 vCPUs (AMD EPYC)."]}}